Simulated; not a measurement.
{"formula": "MgSiO3", "space_group": "Pbca", "property": "point defect", "of": {"defect": "Al on Si's site", "site": ["Si", "8c", 0.2004, 0.0265, 0.8373]}, "method": {"name": "HSE06 supercell at one k-point, with the atoms held where r²SCAN left them after a search in PBEsol, and corrected for its size", "program": "VASP 6.6.1, with our DFT code for the band gap and the permittivities, and pydefect 0.10.1 for the correction", "known_error": "Only two deep acceptors' levels were checked, which were 0.06 and 0.13 eV deeper than measured."}, "notes": ["Charges from +1 to −1 were calculated, in a supercell of 160 atoms whose images lie 10.2 Å apart. There, at one mean-value k-point, away from Γ, VASP relaxed nine defect structures with PBEsol, and then, with r²SCAN, the best at each charge that the defect held. A relaxation stops, often at its first step in the second functional, once it is predicted to gain under 4 meV more in the first or 8 meV in the second, and that gain is counted. One that runs out of steps may have up to 50 meV left. The size correction (after Kumagai and Oba) uses a static permittivity of 6.5 to 7.3 by axis. Of two sites it is on the one that is lowest at a charge of −1, by 0.42 eV in PBEsol. Its other charges were started only there, and on another site its levels may differ.", "Only the nearest neighbours are listed, so longer bonds may be left out.", "The remaining notes are on the crystal's structure and ground state.", "The gap in r²SCAN is typically 20 to 30% too narrow, by our tests."], "caution": "Some of these results are doubtful; see the notes after them.", "structure": {"cell": {"a": 5.174, "b": 18.238, "c": 8.811}, "sites": [["Mg", "8c", 0.1359, 0.1241, 0.1543], ["Mg", "8c", 0.143, 0.1232, 0.5128], ["Si", "8c", 0.0497, 0.7284, 0.6582], ["Si", "8c", 0.2004, 0.0265, 0.8373], ["O", "8c", 0.0327, 0.6833, 0.1596], ["O", "8c", 0.0412, 0.6889, 0.4973], ["O", "8c", 0.1062, 0.5525, 0.6939], ["O", "8c", 0.1674, 0.1969, 0.7213], ["O", "8c", 0.1882, 0.5674, 0.9827], ["O", "8c", 0.1987, 0.5623, 0.3402]], "relaxed_in": "r²SCAN", "starting_structure": "a measured one from the Crystallography Open Database"}, "values": {"host_band_gap_eV": 6.76, "stable_charges": [0, -1], "transition_levels": [{"charges": "0/-1", "above_valence_band_eV": 1.37, "below_conduction_band_eV": 5.39}]}, "ground_state": {"method": "r²SCAN", "program": "our DFT code", "energy_above_hull_meV_per_atom": 0, "magnetic_order": "none"}, "notes_on_the_results": {"notes": ["VASP then ran HSE06 on two of the defect's structures and on the perfect cell, with the atoms held. Those are the states that were stable in r²SCAN or might become so, and the hybrid hasn't tested any other charge. The valence-band top is the perfect cell's highest level, moved by r²SCAN's step from its k-point to the true top, and the gap of 6.8 eV is HSE06's by our DFT code.", "As the Fermi level rises through the gap, the defect's charge goes from 0 to −1. (0/−1) lies 1.37 eV above the valence-band top and 5.39 eV below the conduction-band bottom. No positive state was found to be stable in the gap.", "Counting from the valence-band top, the study from r²SCAN's energies, in the same gap, has (0/−1) at 1.57 eV.", "At a charge of −1, it has 4 O at 1.70 to 1.81 Å, where Si had 4 O at 1.59 to 1.68 Å. At a charge of 0, with one unpaired electron and 72% of the atoms' spin on one O, it has 4 O at 1.71 to 1.78 Å, where Si had 4 O at 1.59 to 1.68 Å.", "At a charge of 0, HSE06 leaves a force of 0.7 eV/Å, net of any in the perfect cell, on an atom, so that state might gain up to some tenths of an eV by relaxing.", "HSE06 often makes so wide a gap too narrow, by a few tenths of an eV or, in the widest, by over 2 eV, so levels may lie further from one edge or both than is given, and one just inside the true gap may be missed.", "Another form of this crystal is 1 meV per atom lower, so this one may be unstable to a distortion that this supercell can't hold."]}, "run_times": {"this_property": ["Our DFT code, r²SCAN single point (80 atoms, 12 k-points): 13 s on 16 vCPUs (AMD EPYC).", "Our DFT code, HSE06 single point (80 atoms, 8 k-points): 2.8 min on 32 vCPUs (AMD EPYC).", "Our DFT code, r²SCAN single point with band energies (80 atoms, 24 k-points, bands at 4 k-points): 19 s on 16 vCPUs (AMD EPYC).", "Our DFT code, r²SCAN DFPT Γ-point phonons, permittivity and Born charges with their ground state (80 atoms, 12 k-points, further k-points of its own for the field's response): 6.1 min on 16 vCPUs (AMD EPYC).", "pydefect, finite-size charge corrections, 9 runs: 2 to 4 s each on 4 vCPUs, summing to 25 s.", "Its runs, timed or not, include those on the perfect crystal, and the semilocal search for the defect's structures."]}}